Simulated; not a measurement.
{"formula": "BaPb2GeCl8", "space_group": "P2/m", "property": "spin–orbit splittings at the band edges", "method": {"name": "r²SCAN with spin–orbit coupling", "program": "dft", "known_error": "In our tests on 11 semiconductors with no atom heavier than tellurium, r²SCAN's split-off energies were typically 5% under the measured ones (in Carrier and Wei, arXiv:cond-mat/0403409), while its gaps are usually too narrow, and its spin splittings have had only one test against measurement (Sakano et al., arXiv:1205.3005)."}, "notes": ["The bands, and so the gap, were made self-consistent with spin–orbit coupling, with no atom moved.", "The crystal has an inversion, which with time reversal keeps every level twofold, so no band's spins are split.", "Coordinates of k are in the reciprocal axes of the conventional cell.", "The remaining notes are on the crystal's structure and ground state.", "Without spin–orbit coupling, the gap in r²SCAN+rVV10 of a halide of Tl or Pb is typically about 10% too narrow.", "With spin–orbit coupling a gap in r²SCAN+rVV10 is usually too narrow, so it needn't be nearer the real one than the gap without."], "caution": "The crystal's structure or ground state is in some doubt; see the notes after the results.", "structure": {"cell": {"a": 6.923, "b": 9.542, "c": 5.107, "beta": 84.95}, "sites": [["Ba", "1a", 0, 0, 0], ["Pb", "2l", 0.5, 0.2632, 0.5], ["Ge", "1b", 0, 0.5, 0], ["Cl", "2m", 0.2585, 0, 0.4833], ["Cl", "2n", 0.2322, 0.5, 0.5332], ["Cl", "4o", 0.2505, 0.2732, 0.0263]], "relaxed_in": "r²SCAN+rVV10", "starting_structure": "a calculated one from the Alexandria database"}, "values": {"r²SCAN_gap_without_the_coupling_eV": 3.63, "r²SCAN_gap_with_the_coupling_eV": 3.16, "valence_top_at": "zone-boundary point k = (0.5, 0.5, 0)", "conduction_bottom_at": "Γ", "valence_spin_splitting_meV": 0, "valence_spin_splitting_coefficient_α_eV_Å": 0, "conduction_spin_splitting_meV": 0, "conduction_spin_splitting_coefficient_α_eV_Å": 0}, "ground_state": {"method": "r²SCAN+rVV10", "program": "dft", "energy_above_hull_meV_per_atom": 87, "magnetic_order": "none"}, "notes_on_the_results": {"notes": ["Without the coupling, neither edge is a threefold level that lies clear of the other bands, so no split-off energy is given.", "The remaining notes are on the crystal's structure and ground state.", "The crystal's relaxation moved far from the starting structure."]}, "run_times": {"this_property": ["r²SCAN single point, 2 runs (12 atoms): 13 s (36 k-points) and 44 s (120 k-points) on 4 vCPUs (Intel Xeon).", "r²SCAN single point with band energies, 2 runs (12 atoms, 36 k-points): 9 s (bands at 96 k-points) and 9 s (bands at 51 k-points) on 16 vCPUs (Intel Xeon).", "r²SCAN single point with band energies (12 atoms, 36 k-points, bands at 15 k-points): 19 s on 4 vCPUs (Intel Xeon).", "r²SCAN+SOC single point with band energies (12 atoms, 36 k-points, with a search for the band edges over many further k-points): 17 s on 16 vCPUs (Intel Xeon).", "Together these used 14 vCPU-minutes."]}}